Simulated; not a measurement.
{"formula": "Sc3Co8Sn", "space_group": "P3m1", "property": "Mössbauer parameters", "of": {"nucleus": "119Sn"}, "method": {"name": "r²SCAN", "program": "dft", "known_error": "In our tests its isomer shifts missed 27 measured ones by 0.12 mm/s on average, and its splittings were typically a quarter off, and too large for tin(II)."}, "notes": ["The parameters are for atoms at rest. Velocities are for the γ ray of 23.87 keV. The splitting has the sign of eQVzz, for the excited level's tabulated quadrupole moment Q of −132 mb (Stone, IAEA, INDC(NDS)-0833, 2021).", "The hyperfine field rests on the calculated magnetic order, leaves out its orbital and dipolar parts, and isn't given as a value. At Sb in Pd₂MnSb it was 15% too large (Phys. Rev. C 13, OSTI 7362589).", "The isomer shift is against CaSnO₃ or SnO₂, from the density at the nucleus by a straight line that is fitted to the measured shifts of 27 sites. How well it ranks similar crystals hasn't been tested.", "Spin–orbit coupling is left out, which can move the gradients at and beside Sn. In our tests it moved some heavy elements' by next to nothing, and Bi's in Bi₂Se₃ by over half.", "The gradients are those of the magnetic state, whose order, uneven filling of the orbitals or slight distortion can give a site a gradient or an asymmetry that the structure's symmetry forbids.", "The remaining notes are on the crystal's structure and ground state.", "r²SCAN puts the magnetic metals Cr, Fe and Co too low in energy beside many of their compounds, so one that has been made can seem unstable, most of all where that element is among its competing phases.", "r²SCAN can give a metal moments that are too large, or that the real one lacks, and can choose the wrong order."], "caution": "The crystal's structure or ground state is in some doubt; see the notes after the results.", "structure": {"cell": {"a": 4.851, "c": 8.113}, "sites": [["Sc", "1a", 0, 0, 0], ["Sc", "1a", 0, 0, 0.3778], ["Sc", "1b", "1/3", "2/3", 0.5127], ["Co", "1c", "2/3", "1/3", 0.435], ["Co", "1c", "2/3", "1/3", 0.9442], ["Co", "3d", 0.4983, 0.5017, 0.1924], ["Co", "3d", 0.8346, 0.1654, 0.6883], ["Sn", "1b", "1/3", "2/3", 0.8811]], "relaxed_in": "r²SCAN", "starting_structure": "a calculated one from the Alexandria database"}, "values": {"sites": {"Sn": {"isomer_shift_mm_per_s": 1.39, "quadrupole_splitting_mm_per_s": -0.07, "Vzz_1e21_V_per_m2": 0.77, "asymmetry": 0.66, "Vzz_axis": "along c (towards a neighbouring Sc)", "contact_hyperfine_field_T": null}}}, "ground_state": {"method": "r²SCAN", "program": "dft", "energy_above_hull_meV_per_atom": 27, "magnetic_order": "ferromagnetic"}, "notes_on_the_results": {"notes": ["At Sn the calculation gives a contact hyperfine field of +73.0 T, counted as positive along the crystal's net spin moment.", "By Löwdin's projections, Sn's valence shell holds 1.43 s and 3.40 p electrons, of which the p orbital along the axis of Vzz holds 1.13 electrons, and the two across it 1.13 each on average. These counts move charge from anions to cations, so they compare only between sites with like neighbours, and to about 0.03 electron. In our tests an imbalance of under 0.2 electron followed the gradient poorly. In a few test crystals an s electron was worth about +3.6 mm/s of shift, and a p electron −0.4.", "The remaining notes are on the crystal's structure and ground state.", "In its magnetic order, a distortion strains the crystal by up to 0.5% and shifts atoms by up to 0.04 Å, which is averaged out in the structure that is given."]}, "run_times": {"this_property": ["r²SCAN single point with electric field gradients, 2 runs (12 atoms, spin-polarised): 2.3 min (504 k-points) and 5.0 min (1,183 k-points) on 16 vCPUs (AMD EPYC).", "r²SCAN single point (12 atoms, 504 k-points, spin-polarised): 2.6 min on 16 vCPUs (AMD EPYC).", "Together these used 2.7 vCPU-hours."]}}